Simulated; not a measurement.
{"formula": "Sr12Al14O33", "space_group": "I-4", "property": "large polarons", "method": {"name": "r²SCAN, by Fröhlich's model and Feynman's solution of it, from the band masses, the Born charges and the vibrations at Γ", "program": "dft", "known_error": "In our tests on six simple semiconductors and halides, the electrons' coupling lay within 20% of the value that follows from measurements in five (listed by Devreese, arXiv:cond-mat/0004497) and was half of it in CuCl (whose measured phonon we took from memory), and holes, edges of d or f bands and compounds of Pb, Bi or Po weren't tested."}, "notes": ["The remaining notes are on the crystal's structure and ground state.", "The gap in r²SCAN is typically 20 to 30% too narrow, by our tests."], "caution": "Some of these results are doubtful; see the notes after them.", "structure": {"cell": {"a": 12.345, "c": 12.265}, "sites": [["Sr", "4e", 0, 0, 0.3147], ["Sr", "4f", 0, 0.5, 0.5199], ["Sr", "8g", 0.1054, 0.2427, 0.1176], ["Sr", "8g", 0.1392, 0.7598, 0.6214], ["Al", "2a", 0, 0, 0], ["Al", "2c", 0, 0.5, 0.25], ["Al", "8g", 0.0127, 0.766, 0.8553], ["Al", "8g", 0.0187, 0.7299, 0.3889], ["Al", "8g", 0.1269, 0.2514, 0.6236], ["O", "2b", 0, 0, 0.5], ["O", "8g", 0.0366, 0.2044, 0.7231], ["O", "8g", 0.0415, 0.2977, 0.5182], ["O", "8g", 0.0412, 0.8902, 0.9193], ["O", "8g", 0.0513, 0.598, 0.34], ["O", "8g", 0.0701, 0.3182, 0.9314], ["O", "8g", 0.0631, 0.1957, 0.3035], ["O", "8g", 0.1439, 0.7114, 0.8285], ["O", "8g", 0.1511, 0.7805, 0.4169]], "relaxed_in": "r²SCAN", "starting_structure": "a calculated one from the Materials Project"}, "values": {"electron_frohlich_coupling": null, "electron_polaron_binding_meV": null, "electron_polaron_mass_m_e": null, "hole_frohlich_coupling": null, "hole_polaron_binding_meV": null, "hole_polaron_mass_m_e": null, "mean_longitudinal_polar_phonon_meV": null}, "ground_state": {"method": "r²SCAN", "program": "dft", "energy_above_hull_meV_per_atom": 18, "magnetic_order": "none"}, "notes_on_the_results": {"notes": ["A vibration at Γ is imaginary, at 35i cm⁻¹, so the crystal would distort. That vibration's kinetic energy is 61% O and 38% Sr. The model can't be solved with that vibration. ε∞, which doesn't depend on the vibrations, is 2.70."]}, "run_times": {"this_property": ["r²SCAN DFPT Γ-point phonons, permittivity and Born charges with their ground state (59 atoms, 3×3×3 k-mesh, further k-points of its own for the field's response): 15 s on one H100 GPU.", "r²SCAN single point with band energies (59 atoms, 16 k-points, bands at 49 k-points): 39 s on 16 vCPUs (AMD EPYC 9R45).", "Together these used 10 vCPU-minutes and 15 s of an H100."]}}